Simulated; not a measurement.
{"formula": "RbI3", "space_group": "Pnma", "property": "point defect", "of": {"defect": "F on I's site", "site": ["I", "4c", 0.3428, 0.25, 0.3468]}, "method": {"name": "r²SCAN+rVV10 supercell at one k-point, searched from several starting structures in PBEsol, corrected for its size, and set against HSE06's band edges", "program": "VASP 6.6.1, with our DFT code for the band edges and the permittivity, and pydefect 0.10.1 for the correction"}, "notes": ["Charges from +2 to −2 were calculated, in a supercell of 48 atoms whose images lie 9.7 Å apart. There, at one mean-value k-point, away from Γ, VASP relaxed 18 defect structures with PBEsol, and then, with r²SCAN+rVV10, the best at each charge that the defect held. A relaxation stops, often at its first step in the second functional, once it is predicted to gain under 4 meV more in the first or 8 meV in the second, and that gain is counted. One that runs out of steps may have up to 50 meV left. The size correction (after Kumagai and Oba) uses a static permittivity of 4.9 to 10.8 by axis. Of three sites it is on the one that is lowest at a charge of 0, by 0.23 and 0.80 eV in PBEsol. Its other charges were started only there, and on another site its levels may differ.", "An electron that might trap itself beside it wasn't sought. Only the nearest neighbours are listed, so longer bonds may be left out.", "The remaining notes are on the crystal's structure and ground state.", "The gap of a halide in r²SCAN+rVV10 is typically 25 to 35% too narrow, by our tests.", "With spin–orbit coupling a gap in r²SCAN+rVV10 is usually too narrow, so it needn't be nearer the real one than the gap without."], "caution": "Some of these results are doubtful; see the notes after them.", "values": {"stable_charges": null, "transition_levels": null, "formation_energy_with_fermi_level_at_valence_band_top_eV": null, "formation_energy_with_fermi_level_in_mid_gap_eV": null}, "structure": {"cell": {"a": 10.742, "b": 6.556, "c": 9.73}, "sites": [["Rb", "4c", 0.1695, 0.25, 0.0272], ["I", "4c", 0.1253, 0.25, 0.5443], ["I", "4c", 0.3428, 0.25, 0.3468], ["I", "4c", 0.4228, 0.25, 0.7625]], "relaxed_in": "r²SCAN+rVV10", "starting_structure": "a calculated one from the Materials Project"}, "ground_state": {"method": "r²SCAN+rVV10", "program": "our DFT code", "energy_above_hull_meV_per_atom": 0, "magnetic_order": "none"}, "notes_on_the_results": {"notes": ["The band edges are HSE06's, by our DFT code, 2.6 eV apart. Aligned by the mean electrostatic potential, HSE06's valence-band top lies 0.37 eV below r²SCAN+rVV10's, and its conduction-band bottom 0.24 eV above r²SCAN+rVV10's, whose gap is 1.97 eV with the supercell's settings. These values leave out spin–orbit coupling, which narrows the ground state's gap by 0.15 eV. Unless it is said below, a deep level stays put while those edges move, so its depth changes by that edge's shift.", "The defect's levels aren't settled, since at a charge of −2 the whole cell rearranged. Started from the same rearrangement, the perfect supercell gains nothing that matters in PBEsol, so the rearrangement is the defect's own, and reaches too far for this cell.", "The study goes on without counting those runs of the defect, so none of the numbers below is settled. As the Fermi level rises through the gap, the defect's charge goes from +1 to 0, then −2. (+1/0) lies 0.35 eV above the valence-band top and 2.23 eV below the conduction-band bottom: its hole traps itself on a pair of I that were 4.15 Å apart. That comes from the closed shell's own orbital, counted from the band edge, which avoids the self-interaction that spreads such a carrier. This level moves with that edge, so HSE06's shift is no part of its depth. This study doesn't try the perfect crystal, which may trap a hole as deeply by itself. (0/−2) lies 1.95 eV above the valence-band top and 0.63 eV below the conduction-band bottom. It takes more than one electron at once, but there the charge −1 lies 0.03 eV higher, so near that a negative U isn't shown.", "At a charge of 0, it has 1 I at 2.33 Å and 1 Rb at 2.81 Å, where I had 1 I at 3.02 Å and 1 Rb at 3.62 Å, and lies 0.6 Å off the site, and one Rb atom has moved 1.0 Å towards the defect's site. At a charge of −2, it has 3 Rb at 2.63 to 2.66 Å, where I had 1 I at 3.02 Å and 1 Rb at 3.62 Å (of which 1 I is now 3.44 Å away), and lies 1.3 Å off the site, and one Rb atom has moved 1.7 Å towards the defect's site. At a charge of +1 the defect has the trapped hole. It is shared by two I, which close from 4.15 to 3.45 Å and hold 44% and 27% of its orbital.", "Formation energy, not settled: 0.47 eV with the Fermi level in mid-gap (0.11 eV at the valence-band top and −0.78 eV at the conduction-band bottom), with chemical potentials, counted from the elements at 0 K, of −2.52 eV for F and −0.10 eV for I, in equilibrium with solid RbI from the Materials Project and solid Rb₂IF from Alexandria. By these energies the crystal can't form from I₂ at 1000 K and 1 bar (−1.06 eV for I), so the growth that needs the least of that gas is taken, whether or not it is the best. Where the energy is below zero, the defect would form until it had moved the Fermi level.", "At a charge of −2 the defect can capture a hole from the valence-band top, which frees 1.92 eV. Its luminescence isn't settled, since its levels aren't, so these numbers are only for information. The atoms then move, by 13.9 amu^½ Å in mass-weighted distance, and give 0.67 eV to phonons, so the emission peaks at 1.25 eV. Of that relaxation, 0.03 eV is the correction for the cell's size, mostly for the ions' polarisation beyond it. The motion and its forces are only those within the cell. By the forces that set off that motion, the phonons' mean energy is 7 meV, and so the Huang–Rhys factor is 101. That makes the band 0.16 eV wide at half its height in the cold, and 0.44 eV at 300 K. The two states' parabolas cross 0.58 eV up, which is the classical barrier to capture without light. Any error in HSE06's gap passes into these energies. This capture is at the level (−1/−2), 1.92 eV above the valence-band top and 0.66 eV below the conduction-band bottom. That isn't among the levels above, since the state at a charge of −1 misses being stable by 0.03 eV where it comes nearest. In that state, with one unpaired electron and 88% of the atoms' spin on two I, it has 3 Rb at 2.61 to 2.66 Å, where I had 1 I at 3.02 Å and 1 Rb at 3.62 Å (of which 1 I is now 3.39 Å away), and lies 0.9 Å off the site, and one Rb atom has moved 1.6 Å towards the defect's site.", "At a charge of −2 at least one starting structure didn't settle, or rearranged the whole cell, and is left out.", "These further numbers aren't settled. Another state at a charge of −2 isn't counted, since the whole cell rearranged. If it is counted, then by r²SCAN+rVV10's own states, at 0, −1 and −2, without the trapped one, (0/−2) lies 0.68 eV below the conduction-band bottom."], "on_the_method": {"known_error": "This sort of defect wasn't checked systematically, but donors' levels deeper than 0.1 eV were 0.4 eV from measured ones on average, and anion vacancies' 0.6 eV; formation energies were 0.5 eV off for Schottky and Frenkel pairs, nearly all in halides, and a like calculation of neutral oxygen vacancies was 0.8 eV off."}}, "run_times": {"this_property": ["Our DFT code, r²SCAN single point, 2 runs (16 atoms): 20 s (16 k-points) and 33 s (60 k-points) on 4 vCPUs (AMD EPYC).", "Our DFT code, r²SCAN single point with band energies, 3 runs (16 atoms, 16 k-points): from 17 s (bands at 27 k-points) to 28 s (bands at 54 k-points) on 16 vCPUs (AMD EPYC), summing to 71 s.", "Our DFT code, r²SCAN single point with band energies (16 atoms, 16 k-points, bands at 4 k-points): 17 s on 4 vCPUs (AMD EPYC).", "Our DFT code, HSE06 single point with band energies (16 atoms, 16 k-points, bands at 3 k-points): 3.0 min on 32 vCPUs (AMD EPYC).", "Our DFT code, r²SCAN single point with band energies (16 atoms, 45 k-points, bands at 4 k-points): 22 s on 4 vCPUs (AMD EPYC).", "Our DFT code, r²SCAN DFPT Γ-point phonons, permittivity and Born charges with their ground state (16 atoms, 24 k-points, further k-points of its own for the field's response): 46 s on 16 vCPUs (AMD EPYC).", "pydefect, finite-size charge corrections, 29 runs: 2 to 11 s each on 4 vCPUs, summing to 99 s.", "Its runs, timed or not, include those on the perfect crystal, and any on an element, but not those behind its hull of competing phases."]}}